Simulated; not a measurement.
{"formula": "Ca5GaBi6", "space_group": "C2/m", "property": "plasma frequency and Fermi velocity", "method": {"name": "r²SCAN+rVV10", "program": "The DFT code and BoltzTraP2 26.3.1", "known_error": "In our tests on 28 metals, its plasma frequencies missed the measured ones by 13% in the median and were mostly too high, most of all in the magnets Fe and FeSn, at 1.7 and 2.6 times the measured."}, "notes": ["BoltzTraP2 interpolated the bands from 11201 irreducible k-points. The sums over the Fermi surface are at 300 K, without spin–orbit coupling. The plasma frequency is Drude's, unscreened. All electrons are taken to have one mean free path λ, which isn't calculated. Correlations that make electrons heavier are left out.", "The remaining notes are on the crystal's structure and ground state.", "The crystal's structure is within 0.1 Å of space group Immm."], "structure": {"cell": {"a": 16.363, "b": 8.961, "c": 5.044, "beta": 107.76}, "sites": [["Ca", "2a", 0, 0, 0], ["Ca", "4i", 0.1721, 0, 0.6717], ["Ca", "4i", 0.3556, 0, 0.3563], ["Ga", "2b", 0, 0.5, 0], ["Bi", "4h", 0, 0.2399, 0.5], ["Bi", "8j", 0.1685, 0.2472, 0.1674]], "relaxed_in": "r²SCAN+rVV10", "starting_structure": "a calculated one from the Alexandria database"}, "values": {"plasma_frequency_eV": 4.92, "rms_fermi_velocity_1e5_m_per_s": 9.07, "resistivity_times_mean_free_path_1e-16_ohm_m2": 19.4, "lowest_plasma_frequency_eV": 1.92, "highest_plasma_frequency_eV": 6.03, "resistivity_times_mean_free_path_along_best_axis_1e-16_ohm_m2": 13.0, "resistivity_times_mean_free_path_along_worst_axis_1e-16_ohm_m2": 100}, "ground_state": {"method": "r²SCAN+rVV10", "program": "dft", "energy_above_hull_meV_per_atom": 105, "magnetic_order": "none"}, "notes_on_the_results": {"notes": ["The plasma frequency is 6.03 eV at 8° from the normal to the bc plane, 5.72 at 8° from c and 1.92 along b, with a root mean square of 4.92. On their own k-mesh, these sums have 0.33 states per eV and atom at the Fermi level.", "The resistivity times λ is 13.0 × 10⁻¹⁶ Ω m² at 4° from the normal to the bc plane, 14.8 at 4° from c and 100 along b, with a harmonic mean of 19.4."]}, "run_times": {"this_property": ["r²SCAN+rVV10 single point with band energies, 17 runs (12 atoms, 135 k-points): from 16 s (bands at 70 k-points) to 2.2 min (bands at 1,867 k-points) on 16 vCPUs, summing to 17 min.", "BoltzTraP2, band interpolation and Boltzmann transport, 4 runs (12 atoms, 6 bands): from 5 s (70 irreducible k-points) to 12 s (1,313 irreducible k-points) on 4 vCPUs (AMD EPYC), summing to 30 s.", "BoltzTraP2, band interpolation and Boltzmann transport, 2 runs (12 atoms, 6 bands): 42 s (3,614 irreducible k-points) and 6.8 min (11,201 irreducible k-points) on 32 vCPUs (AMD EPYC).", "Together these used 8.6 vCPU-hours."]}}